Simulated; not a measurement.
{"formula": "InCrTeO6", "space_group": "P-31c", "property": "electric field gradients and quadrupole couplings", "method": {"name": "r²SCAN+U (U = 1 eV on Cr)", "program": "dft", "known_error": "In our tests on 74 crystals, none a known magnet or with a U, 83 quadrupole couplings lay typically 10% from the measured ones, but small ones can be far off, and in four salts with nearly degenerate d orbitals Fe's Mössbauer splittings were mostly 1.6 to 3 times too large."}, "notes": ["The gradients are for atoms at rest. Vzz is the tensor's principal value of largest size. A coupling is the size of eQVzz/h, for the isotope's tabulated quadrupole moment Q (Stone, IAEA, INDC(NDS)-0833, 2021).", "Spin–orbit coupling is left out, which can move the gradients at and beside In and Te. In our tests it moved some heavy elements' by next to nothing, and Bi's in Bi₂Se₃ by over half.", "The gradients are those of the magnetic state, whose order, uneven filling of the orbitals or slight distortion can give a site a gradient or an asymmetry that the structure's symmetry forbids. Where it makes a site's atoms differ, the largest is given. An NQR line leaves out the hyperfine field of that order, which would split it.", "The remaining notes are on the crystal's structure and ground state.", "In our tests on oxides, the gap in r²SCAN with a U missed measured ones by 0.5 eV on average, and was about as often too wide as too narrow.", "r²SCAN+U can choose the wrong magnetic order, or give one to a crystal that really has none."], "caution": "Some of these results are doubtful; see the notes after them.", "structure": {"cell": {"a": 5.097, "c": 9.161}, "sites": [["In", "2b", 0, 0, 0], ["Cr", "2c", "1/3", "2/3", 0.25], ["Te", "2d", "2/3", "1/3", 0.25], ["O", "12i", 0.0077, 0.3594, 0.6351]], "relaxed_in": "r²SCAN+U (U = 1 eV on Cr)", "starting_structure": "a calculated one from the Open Quantum Materials Database"}, "values": {"sites": {"In": {"Vzz_1e21_V_per_m2": -1.1, "asymmetry": 0.01, "Vzz_axis": "along c", "isotope": "115In", "quadrupole_coupling_size_MHz": 20.5, "highest_NQR_line_MHz": 3.42}, "Cr": {"Vzz_1e21_V_per_m2": 0.78, "asymmetry": 0.03, "isotope": "53Cr", "quadrupole_coupling_size_MHz": 2.81, "highest_NQR_line_MHz": 1.41}, "Te": {"Vzz_1e21_V_per_m2": 3.48, "asymmetry": 0.03}, "O": {"Vzz_1e21_V_per_m2": -10.7, "asymmetry": 0.94, "isotope": "17O", "quadrupole_coupling_size_MHz": 6.64, "highest_NQR_line_MHz": 1.78}}}, "ground_state": {"method": "r²SCAN+U", "program": "dft", "energy_above_hull_meV_per_atom": 13, "magnetic_order": "antiferromagnetic"}, "notes_on_the_results": {"notes": ["By Löwdin's projections, In's p orbital along the axis of Vzz holds 0.39 electrons, and the two across it 0.38 each on average. These counts move charge from anions to cations, so they compare only between sites with like neighbours, and to about 0.03 electron. In our tests an imbalance of under 0.2 electron followed the gradient poorly.", "Where the asymmetry is near 1, Vzz's sign and axis say little."]}, "run_times": {"this_property": ["r²SCAN+U single point with electric field gradients (36 atoms, 128 k-points, spin-polarised): 39 s on 16 vCPUs (AMD EPYC).", "r²SCAN+U single point (36 atoms, 128 k-points, spin-polarised): 60 s on 16 vCPUs (AMD EPYC).", "Together these used 26 vCPU-minutes."]}}